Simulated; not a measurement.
{"formula": "W3Te4Se2", "space_group": "P-6m2", "property": "band gap under pressure", "method": {"name": "r²SCAN+rVV10, from cells of slightly less and more volume with the shape and atoms relaxed, at 0 K", "program": "dft", "known_error": "In our tests of r²SCAN on nine mostly stiff crystals without moments, the gap's dE/d ln V was on average 1.0 eV from the measured one and its dE/dP 7 meV per GPa, though a soft crystal's error per GPa can be many times that."}, "notes": ["Its molecules, chains or layers are only weakly bound to one another, so the modulus, and any slope per GPa, is rough.", "The remaining notes are on the crystal's structure and ground state.", "The ground state's two gaps alone don't show whether spin–orbit coupling has inverted the bands.", "With spin–orbit coupling a gap in r²SCAN+rVV10 is usually too narrow, unless the bands are inverted, so it needn't be nearer the real one than the gap without."], "caution": "Some of these results are doubtful; see the notes after them.", "structure": {"cell": {"a": 3.451, "c": 21.527}, "sites": [["W", "1a", 0, 0, 0], ["W", "2h", "1/3", "2/3", 0.3166], ["Te", "2g", 0, 0, 0.2314], ["Te", "2g", 0, 0, 0.4018], ["Se", "2h", "1/3", "2/3", 0.075]], "relaxed_in": "r²SCAN+rVV10", "starting_structure": "a calculated one from the Alexandria database"}, "values": {"gap_slope_with_pressure_meV_per_GPa": 42.9, "gap_slope_with_log_volume_eV": -1.37, "least_direct_gap_slope_with_log_volume_eV": -1.37, "hydrostatic_bulk_modulus_GPa": 32.0}, "ground_state": {"method": "r²SCAN+rVV10", "program": "dft", "energy_above_hull_meV_per_atom": 62, "band_gap_eV": 0.46, "band_gap_with_spin_orbit_eV": 0.19, "magnetic_order": "none"}, "notes_on_the_results": {"notes": ["With 2% less and more volume (steps of 0.02 in ln V), and the shape and atoms relaxed, the pressure changes by +0.73 and −0.55 GPa, which is a bulk modulus of 32.0 GPa. Each 1% of volume changes a by 0.14% and c by 0.72%.", "The r²SCAN+rVV10 gap changes by +27 meV when squeezed and by −28 meV when stretched, so dE/d ln V is −1.37 eV and dE/dP is 42.9 meV per GPa.", "The gap stays direct, so the least direct gap has nearly the same slope.", "Its elastic constants didn't settle whether the structure is mechanically stable, and these results are for it with its symmetry kept.", "Spin–orbit coupling more than halves the gap in r²SCAN+rVV10, so these values, which leave it out, may be far off.", "The remaining notes are on the crystal's structure and ground state.", "In r²SCAN+rVV10, a gap as narrow as this crystal's is often half the real one, or less."]}, "run_times": {"this_property": ["r²SCAN+rVV10 relaxation in a fixed cell, 7 runs (9 atoms, 242 k-points): from 8 s (1 step) to 28 s (3 steps) on 16 vCPUs, summing to 2.1 min.", "r²SCAN+rVV10 single point with band energies, 3 runs (9 atoms, 162 k-points, bands at 34 k-points): 24 to 29 s each on 4 vCPUs (Intel Xeon), summing to 82 s.", "Together these used 39 vCPU-minutes."]}}